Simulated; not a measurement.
{"step": "Al(CH3CH(CH2)CH3)2(MeCp)* → Al(CH3CH(CH2)CH3)(MeCp)* + CH3CH(CH2)CH3*", "abbreviations": {"CH3CH(CH2)CH3": "isobutyl, C4H9", "MeCp": "methylcyclopentadienyl, C6H7"}, "face": "D0₂₃-ZrAl₃(110)", "about": "Part of a network of reactions for the thermal atomic layer deposition of ZrAl3 on itself. The slab was cut from the crystal at rev-vdW-DF2's lattice (a = 4.007, c = 17.296 Å), and is 8.6 Å thick, with its lowest 57% of atoms held and Al outermost. In rev-vdW-DF2 it had the lowest surface energy of 26 endings of 5 low-index faces that aren't polar, each in its smallest cell, at chemical potentials midway between those of the film's equilibria with its two neighbouring solids. In rev-vdW-DF2's tests of this slab with Cl, CO and an adatom, a finer k-mesh than the energies' moved an energy of adsorption by up to 0.03 eV (1.9%), a wider cell (where the site was the same) by 0.01 eV (0.7%), and more held layers by 0.05 eV (3.6%), where the percentages are of those energies' mean size. The film is taken to be this form of the crystal, though it may grow in another, or be amorphous.", "method": "Plane-wave PAW DFT in our DFT code. rev-vdW-DF2 made the structures and vibrations, from starts that learned potentials proposed, and r²SCAN+rVV10, optB88-vdW and RPBE are single points on those structures. optB88-vdW is close kin to rev-vdW-DF2, so their agreement shows little, and RPBE has no dispersion, so it binds large fragments too weakly. A star marks what is adsorbed. Each fragment is alone in its cell on a clean face, where a film that grows is crowded and rough. Energies are electronic, with no zero-point energy unless they say so. The slab is Al110Zr30, with its lowest 80 atoms held, in a cell of 2.45 nm² by 30 Å, with a dipole correction. Its k-mesh is 2×2 shifted for structures and 2×2 shifted for energies, which are extrapolated from a Gaussian smearing of 0.2 eV. Each energy had a search for lower electronic states. rev-vdW-DF2's also tested for a magnet, and the other methods have spin only where it found one. Wavenumbers are with the slab held still, so by the reduced mass the stretch of a bond to one of its atoms is too low, by up to about half where that atom is much the lighter. Reactants and products are each at their lowest found, and apart, from runs that aren't among those timed here. Free molecules and solids were relaxed in rev-vdW-DF2 too, in cells and meshes of their own, and each method has one cutoff for them and the slab. Atoms count as bonded within 1.22 times the sum of their covalent radii plus 0.1 Å, and hollows of different stacking aren't told apart.", "search": "The learned potential PET-MAD began 36 scans and 80 guesses with the bonds half made, and refined the lowest, which it also tried at 24 other places. Another learned potential climbed from 32 copies of the lowest tops. A second search began from a low pose of Al(CH3CH(CH2)CH3)2(MeCp)* that DFT had relaxed. DFT tried 4 of the lowest paths, and a lower one may exist. Moves between sites and conformers are taken to be faster than the step. One calculator jumped between all these structures, which is the likely cause of any warning on its trajectory's energy.", "known_errors": ["Against 15 barriers of small molecules on Ru, Rh, Ir and NiAl, derived from measurements (three are those of functionals that match molecular beams, one of them RPBE), the mean absolute error was 0.41 eV (46% of the mean size) in rev-vdW-DF2, 0.50 (55%) in r²SCAN+rVV10, 0.35 (39%) in optB88-vdW and 0.16 (18%) in RPBE. On average rev-vdW-DF2 put the 7 from the gas 0.56 eV (77%) too low, the 5 splittings on the surface 0.29 eV (31%) too low and the 3 recombinations 0.28 eV (22%) too high. In rev-vdW-DF2, 29 differences between them of over 0.2 eV (0.87 on average) were 58% off, and 86% had the right sign. So rev-vdW-DF2 missed our pass mark (0.2 eV and 25%, with differences under 50% off and 85% right in sign). RPBE met it. Trends between faces are barely tested. No measured case had a halogen, a precursor or a large ligand, or was on Mo or a silicide.", "In all 26 whole reactions that were checked against tabulated enthalpies (of metal halides, carbonyls and RuO₄), all four methods put the way from the gaseous precursor to the film too far uphill, by a mean 1.6 to 1.9 eV a molecule (47% to 57% of the mean size). Their spread doesn't show this error, and how it's shared among the steps is unknown.", "A random 162 steps were searched again on PET-MAD alone, about three times as hard and from another seed. In rev-vdW-DF2 its top was over 0.1 eV lower (about 14% of a typical barrier) in 24, and that much higher in 11. Only 10 of the lower ones were converged saddles that lead to the products, and those were at most 0.5 eV lower.", "As a test of the program alone, VASP made r²SCAN+rVV10 single points on the same structures for 1099 steps of smaller fragments without spin. Its barriers differed from our DFT code's by a mean 0.004 eV (0.6% of their mean size), and by at most 0.03."], "outcome": "The top is a saddle that was converged on DFT's forces, with a negative curvature along its mode. DFT relaxations from its two sides gave the structures before and after it. Those could stop at 0.05 eV/Å, so either may be a shelf and no true minimum.", "top_above_the_reactants_eV": {"rev-vdW-DF2": 0.06, "r²SCAN+rVV10": 0.08, "optB88-vdW": 0.08, "RPBE": 0.09, "range": "0.03 eV, of values near zero (0.02 eV without RPBE)"}, "top_above_the_free_molecule_eV": {"rev-vdW-DF2": -1.29, "r²SCAN+rVV10": -1.28, "optB88-vdW": -1.34, "RPBE": 0.61, "range": "1.95 eV, 173% of their mean size (0.06 eV without RPBE)", "signs": "differ, but only by RPBE's"}, "reaction_energy_eV": {"rev-vdW-DF2": -0.56, "r²SCAN+rVV10": -0.54, "optB88-vdW": -0.52, "RPBE": -0.86, "range": "0.34 eV, 55% of their mean size (0.04 eV without RPBE)", "signs": "agree"}, "rates": {"about": "By transition-state theory, at kT/h over the highest in free energy of the top and the two sides, with no tunnelling, diffusion or count of equivalent paths. Where two fragments meet, a constant is per site, and is to be multiplied by both coverages. The adsorbate's atoms vibrate harmonically on a rigid slab, with imaginary modes and those under 50 cm⁻¹ raised to that, which understates the entropy of what is loosely bound.", "°C": [200, 300, 400], "forward": {"rev-vdW-DF2_zero_point_change_to_the_top_eV": -0.01, "rev-vdW-DF2_prefactor_over_the_top_at_300_°C_per_s": "4.4e+12", "log10_rate_constant_per_s": {"rev-vdW-DF2": [12.1, 12.3, 12.3], "r²SCAN+rVV10": [12.0, 12.1, 12.2], "optB88-vdW": [11.9, 12.0, 12.2], "RPBE": [11.8, 12.0, 12.1], "range": [0.3, 0.3, 0.2], "range_without_RPBE": [0.2, 0.3, 0.1]}}, "backward": {"rev-vdW-DF2_zero_point_change_to_the_top_eV": 0.02, "rev-vdW-DF2_prefactor_over_the_top_at_300_°C_per_s": "6.0e+11", "log10_rate_constant_per_s": {"rev-vdW-DF2": [5.0, 6.1, 7.0], "r²SCAN+rVV10": [5.0, 6.1, 7.0], "optB88-vdW": [5.2, 6.3, 7.1], "RPBE": [1.4, 3.2, 4.5], "range": [3.8, 3.1, 2.6], "range_without_RPBE": [0.2, 0.2, 0.1]}}, "from_the_gas": {"about": "Of an ideal gas that is trapped at every collision, and then either leaves or takes this step, on 15 sites a nm².", "collisions_per_site_and_s_at_10_Pa": [5400.0, 4900.0, 4600.0], "log10_chance_per_collision": {"rev-vdW-DF2": [0.0, 0.0, 0.0], "r²SCAN+rVV10": [0.0, 0.0, 0.0], "optB88-vdW": [0.0, 0.0, 0.0], "RPBE": [-13.8, -12.5, -11.6], "range": [13.8, 12.5, 11.6], "range_without_RPBE": [0.0, 0.0, 0.0]}}}, "in_rev-vdW-DF2": {"apart": {"Al(CH3CH(CH2)CH3)2(MeCp)*": "Al to 2 Al and 1 Zr", "Al(CH3CH(CH2)CH3)(MeCp)*": "Al to 2 Al and 1 Zr; C to 1 Al", "CH3CH(CH2)CH3*": "C to 1 Al"}, "along_the_path": {"before": {"eV_against_the_top_on_the_structures_mesh": -0.05, "parting_Al1–C2_Å": 2.12, "bonded": "Al to 2 Al and 1 Zr; C to 1 Al"}, "top": {"eV_against_the_top_on_the_structures_mesh": 0.0, "parting_Al1–C2_Å": 2.49, "bonded": "Al to 3 Al and 1 Zr; C to 1 Al"}, "after": {"eV_against_the_top_on_the_structures_mesh": -0.25, "parting_Al1–C2_Å": 3.68, "bonded": "Al to 2 Al and 1 Zr; C to 1 Al (×2)"}}, "at_the_top": {"bonds_to_the_slab_Å": {"Al1–Al(s)": [2.8, 2.87, 3.14], "Al1–Zr(s)": [2.93], "C2–Al(s)": [2.16]}, "own_bonds_Å": {"Al1–C2": 2.49, "C2–C5": 1.54, "C5–C7": 1.53, "C5–C11": 1.53, "Al1–C15": 2.05, "C15–C18": 1.56, "C18–C20": 1.53, "C18–C24": 1.53, "C28–C32": 1.49, "C32–C33": 1.44, "C33–C35": 1.39, "Al1–C37": 2.13, "C35–C37": 1.45, "C32–C39": 1.4, "C37–C39": 1.45}, "bader_charge_e": -0.94, "bader_charges_e": {"Al1": 1.34, "C2": -0.77, "C5": 0.09, "C7": 0.02, "C11": 0.01, "C15": -0.68, "C18": 0.08, "C20": 0.03, "C24": 0.03, "C28": 0.02, "C32": -0.09, "C33": -0.09, "C35": -0.11, "C37": -0.46, "C39": -0.19}, "work_function_eV": {"clean": 4.21, "with_it": 3.89}, "d_band_centre_of_the_bonded_atoms_when_clean_eV": 1.24, "largest_move_of_a_slab_atom_Å": 0.31, "wavenumbers_cm-1": "103i 23 41 50 55 62 71 82 89 99 102 105 129 138 145 156 166 190 226 239 246 250 270 283 292 326 337 347 355 365 389 420 490 527 559 570 587 611 629 707 734 795 801 810 833 867 899 901 917 929 930 934 941 958 970 995 1000 1017 1037 1037 1043 1061 1131 1146 1150 1152 1188 1199 1212 1220 1281 1290 1300 1302 1313 1344 1346 1349 1353 1362 1366 1374 1385 1410 1415 1424 1431 1431 1435 1435 1446 1448 1449 1456 1490 2831 2835 2876 2885 2911 2912 2920 2923 2927 2929 2945 2970 2973 2982 2987 2987 2990 2991 2993 2997 3015 3016 3101 3110 3144", "structure_Å": "Al1 0.00 0.00 1.43; C2 -2.39 -0.20 2.09; H3 -2.12 0.83 2.38; H4 -3.47 -0.07 1.86; C5 -2.35 -1.13 3.32; H6 -1.31 -1.22 3.67; C7 -3.18 -0.54 4.47; H8 -3.12 -1.17 5.37; H9 -2.82 0.47 4.74; H10 -4.24 -0.45 4.18; C11 -2.85 -2.53 2.97; H12 -2.83 -3.20 3.84; H13 -3.89 -2.49 2.60; H14 -2.24 -2.99 2.17; C15 0.81 -1.67 2.31; H16 1.71 -1.84 1.68; H17 0.15 -2.53 2.09; C18 1.27 -1.77 3.79; H19 0.94 -0.88 4.36; C20 0.68 -3.01 4.48; H21 1.01 -3.07 5.53; H22 -0.42 -3.00 4.47; H23 1.00 -3.92 3.96; C24 2.80 -1.84 3.88; H25 3.16 -2.79 3.43; H26 3.29 -1.02 3.33; H27 3.15 -1.81 4.92; C28 0.69 5.16 2.59; H29 0.61 5.52 3.63; H30 1.58 5.63 2.14; H31 -0.20 5.52 2.04; C32 0.80 3.67 2.58; C33 2.02 2.93 2.69; H34 3.02 3.36 2.59; C35 1.72 1.60 2.98; H36 2.45 0.82 3.19; C37 0.28 1.44 2.98; H38 -0.20 0.79 3.72; C39 -0.26 2.76 2.73; H40 -1.31 3.03 2.83; Zr(s) 0.09 0.53 -1.44; Al(s) 2.36 1.54 0.06; Al(s) 0.13 -2.18 -0.43; Al(s) -2.31 -0.64 -0.02"}}, "notes": ["Whatever has over nine atoms other than H is in a wider cell than the rest. Each energy is taken against its own cell's clean slab.", "In RPBE the reactant lies above the free molecule at this structure, so that method's rates here mean little.", "No barrier was sought between the gas and its adsorbed state."], "run_times": ["a search for a fragment's poses with the learned potential PET-MAD (180 atoms): 2,366 s on 16 vCPUs (AMD EPYC).", "a search for a step's saddles with the learned potential PET-MAD, 2 runs (180 atoms): 5,437 to 8,533 s each on 16 vCPUs (Intel Xeon).", "rev-vdW-DF2 search for a saddle and its ends in our DFT code, with the learned potential PET-MAD choosing the steps, 3 runs (180 atoms): 1,518 to 4,449 s each on 16 vCPUs (AMD EPYC, Intel Xeon).", "rev-vdW-DF2 relaxation of a slab in our DFT code (140 atoms): 65 s on 16 vCPUs (AMD EPYC).", "rev-vdW-DF2 single point on a slab in our DFT code, with a search for lower electronic states, 3 runs (140 to 180 atoms): 97 to 1,349 s each on 16 vCPUs (Intel Xeon).", "r²SCAN+rVV10 single point on a slab in our DFT code, with a search for lower electronic states, 2 runs (140 to 180 atoms): 175 to 368 s each on 16 vCPUs (AMD EPYC, Intel Xeon).", "optB88-vdW single point on a slab in our DFT code, with a search for lower electronic states, 2 runs (140 to 180 atoms): 56 to 117 s each on 16 vCPUs (AMD EPYC, Intel Xeon).", "RPBE single point on a slab in our DFT code, with a search for lower electronic states, 2 runs (140 to 180 atoms): 41 to 50 s each on 16 vCPUs (AMD EPYC).", "searches for saddles and their ends with a learned potential, and not DFT (180 atoms): 39 s on one shared H100.", "rev-vdW-DF2 force constants of an adsorbate by finite differences in our DFT code, 7 runs (180 atoms): 975 to 4,202 s each on 16 vCPUs (AMD EPYC, Intel Xeon)."]}